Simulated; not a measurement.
{"formula": "AsTeSe2", "space_group": "P1", "property": "refractive index and optical absorption", "method": {"name": "r²SCAN+rVV10 by independent particles, moved to HSE06's gap, without excitons, local fields, phonons or spin–orbit coupling", "program": "dft", "known_error": "In our tests on 54 crystals with direct gaps over 1.2 eV, it missed the refractive index measured below the gap by 3% on average, while Abbe numbers were about a quarter too high, and absorption near the edge was often only half the measured."}, "notes": ["Local fields would lower the index and the absorption most for light polarised perpendicular to its layers. In our tests on four layered semiconductors, that index less the one within the layers was 0.2 to 0.6 too high, so a large birefringence may be half the real one, and a small one many times too small or of the wrong sign. If p, d or f levels of Te form a band edge, spin–orbit coupling mixes them, which can brighten a weak or forbidden transition, though not one that parity forbids, and can shrink the spread between polarisations.", "The onsets share the error of HSE06's gap. In our tests on 150 semiconductors to which it gave 1 to 4 eV, HSE06 missed the measured gap by 0.3 eV on average, and was up to about 1 eV too narrow in ionic ones.", "Coordinates of k are in the reciprocal axes of the conventional cell.", "The remaining notes are on the crystal's structure and ground state.", "Without spin–orbit coupling, a narrow gap in r²SCAN+rVV10 of a compound of Sb, Te, Hg or Tl can be too wide as well as too narrow."], "caution": "Some of these results are doubtful; see the notes after them.", "structure": {"cell": {"a": 4.731, "b": 6.494, "c": 9.32, "alpha": 83.84, "beta": 103.87, "gamma": 113.53}, "sites": [["As", "1a", 0, 0, 0], ["As", "1a", 0.3457, 0.4919, 0.7896], ["Te", "1a", 0.1882, 0.0903, 0.4046], ["Te", "1a", 0.127, 0.4928, 0.3755], ["Se", "1a", -0.1098, 0.4771, 0.5986], ["Se", "1a", 0.0659, 0.3917, -0.0098], ["Se", "1a", 0.5315, 0.8936, 0.8015], ["Se", "1a", 0.7211, 0.8827, 0.1993]], "relaxed_in": "r²SCAN+rVV10", "starting_structure": "a calculated one from the Alexandria database"}, "values": {"refractive_index_at_long_wavelengths": 2.92, "electronic_permittivity": 8.52, "refractive_index_at_589_nm": 3.59, "refractive_index_at_589_nm_by_polarisation": {"at 4° from a": 3.18, "at 39° from c": 3.58, "at 41° from b": 3.96}, "birefringence_at_long_wavelengths": 0.404, "birefringence_at_589_nm": 0.78, "abbe_number": null, "onset_of_direct_absorption_at_1_per_μm_eV": 1.67, "onset_above_band_gap_eV": 0.29, "onset_of_direct_absorption_at_10_per_μm_eV": 2.25, "direct_absorption_at_589_nm_per_μm": 7.5, "efficiency_of_an_ideal_solar_cell_0.5_μm_thick_by_direct_absorption_percent": 22.4}, "ground_state": {"method": "r²SCAN+rVV10", "program": "dft", "energy_above_hull_meV_per_atom": 67, "magnetic_order": "none"}, "notes_on_the_results": {"notes": ["Every transition is moved up by 0.41 eV, which makes the least direct gap 1.66 eV, as in HSE06. The band gap in HSE06 is 1.39 eV, and without phonons nothing is absorbed between the two.", "The transition across r²SCAN+rVV10's least direct gap, at the zone-boundary point k = (−0.5, 0.5, 0.5), is weak: its Kane energy 2|p|²/m is 0.35 eV, as a mean over polarisations. The first transition at that point whose mean Kane energy is 1 eV or more lies 1.21 eV higher.", "Some polarisation reaches 1 per μm at 1.66 eV, and at 1.84 eV all of them do, a spread of 0.19 eV. The first polarisation lies at 10° from a and the last at 20° from c, 78° apart.", "Up to 9 eV, the mean ε₂, smoothed, has a peak of 11 at 4.0 eV.", "Light of 589 nm lies above the direct gap, so the index there is the real part of a complex one, which we haven't tested and which can change fast with the wavelength. The mean index rises by 0.1917 from 656 to 486 nm, for an Abbe number of 13.5, which doesn't count, since the crystal absorbs at or near those wavelengths.", "Sunlight (AM1.5G) offers 33.4 mA/cm² above the band gap of 1.39 eV, of which a film 500 nm thick on a mirror, with no reflection at its front, absorbs 22.5 by direct transitions. With only the radiative loss of a perfect absorber with that gap, a film's efficiency would be 22.4%.", "The remaining notes are on the crystal's structure and ground state.", "The crystal's relaxation moved far from the starting structure."]}, "run_times": {"this_property": ["HSE06 single point with band energies (8 atoms, 80 k-points, bands at 6 k-points): 43 s on 32 vCPUs (AMD EPYC).", "r²SCAN+rVV10 single point with independent-particle optics, 2 runs (8 atoms, 90 k-points): 2.6 min (1 k-point for the optics, 14 empty bands) and 8.3 min (45 empty bands) on 4 vCPUs.", "Together these used 67 vCPU-minutes."]}}